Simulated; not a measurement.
{"formula": "SrCu2As2", "space_group": "P4/nmm", "property": "plasma frequency and Fermi velocity", "method": {"name": "r²SCAN", "program": "The DFT code and BoltzTraP2 26.3.1", "known_error": "In our tests on 28 metals, its plasma frequencies missed the measured ones by 13% in the median and were mostly too high, most of all in the magnets Fe and FeSn, at 1.7 and 2.6 times the measured."}, "notes": ["BoltzTraP2 interpolated the bands from 680 irreducible k-points. The sums over the Fermi surface are at 300 K, without spin–orbit coupling. The plasma frequency is Drude's, unscreened. All electrons are taken to have one mean free path λ, which isn't calculated. Correlations that make electrons heavier are left out."], "structure": {"origin_choice": 2, "cell": {"a": 4.302, "c": 10.045}, "sites": [["Sr", "2c", 0.25, 0.25, 0.2453], ["Cu", "2a", 0.75, 0.25, 0], ["Cu", "2c", 0.25, 0.25, 0.6252], ["As", "2b", 0.75, 0.25, 0.5], ["As", "2c", 0.25, 0.25, 0.8689]], "relaxed_in": "r²SCAN", "starting_structure": "a calculated one from the Open Quantum Materials Database"}, "values": {"plasma_frequency_eV": 4.61, "rms_fermi_velocity_1e5_m_per_s": 6.73, "resistivity_times_mean_free_path_1e-16_ohm_m2": 16.8, "lowest_plasma_frequency_eV": 2.36, "highest_plasma_frequency_eV": 5.39, "resistivity_times_mean_free_path_along_best_axis_1e-16_ohm_m2": 12.6, "resistivity_times_mean_free_path_along_worst_axis_1e-16_ohm_m2": 52.6}, "ground_state": {"method": "r²SCAN", "program": "dft", "energy_above_hull_meV_per_atom": 0, "magnetic_order": "none"}, "notes_on_the_results": {"notes": ["The plasma frequency is 5.39 eV in the ab plane and 2.36 along c, with a root mean square of 4.61. On their own k-mesh, these sums have 0.33 states per eV and atom at the Fermi level.", "The resistivity times λ is 12.6 × 10⁻¹⁶ Ω m² in the ab plane and 52.6 along c, with a harmonic mean of 16.8."]}, "run_times": {"this_property": ["r²SCAN single point with band energies (10 atoms, 256 k-points, bands at 50 k-points): 20 s on 4 vCPUs (AMD EPYC).", "r²SCAN single point with band energies, 6 runs (10 atoms, 256 k-points): from 11 s (bands at 276 k-points) to 24 s (bands at 680 k-points) on 16 vCPUs (AMD EPYC), summing to 1.8 min.", "BoltzTraP2, band interpolation and Boltzmann transport, 4 runs (10 atoms, 6 bands): from 5 s (50 irreducible k-points) to 11 s (680 irreducible k-points) on 4 vCPUs (AMD EPYC), summing to 27 s.", "Together these used 32 vCPU-minutes."]}}